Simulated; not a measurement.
{"formula": "Sr2RuO4", "space_group": "I4_1/acd", "property": "Mössbauer parameters", "of": {"nucleus": "99Ru"}, "method": {"name": "r²SCAN", "program": "dft", "known_error": "In our tests its isomer shifts missed 11 measured ones by 0.06 mm/s on average, of a range of 1.9."}, "notes": ["The parameters are for atoms at rest. Velocities are for the γ ray of 89.4 keV.", "The hyperfine field rests on the calculated magnetic order, leaves out its orbital and dipolar parts, which can be as large, and isn't given as a value. In our tests on two oxides, with parallel spins, it was 0.9 and 2.9 times the measured one.", "The isomer shift is against Ru metal, from the density at the nucleus by a straight line that is fitted to the measured shifts of 11 sites. Four of those are complex ions, which we calculated in salts of our own choice. We haven't compared this nucleus's calculated couplings with measured ones.", "The remaining notes are on the crystal's structure and ground state.", "Without a U, r²SCAN can turn an insulating oxide or halide with moments into a metal.", "r²SCAN can give a metal moments that are too large, or that the real one lacks, and can choose the wrong order."], "caution": "Some of these results are doubtful; see the notes after them.", "structure": {"origin_choice": 2, "cell": {"a": 5.468, "c": 25.71}, "sites": [["Sr", "16d", 0, 0.25, 0.051], ["Ru", "8a", 0, 0.25, 0.375], ["O", "16d", 0, 0.25, 0.2947], ["O", "16f", 0.2168, 0.4668, 0.125]], "relaxed_in": "r²SCAN", "starting_structure": "a calculated one from the Alexandria database"}, "values": {"sites": {"Ru": {"isomer_shift_mm_per_s": -0.28, "quadrupole_coupling_mm_per_s": null, "contact_hyperfine_field_T": null}}}, "ground_state": {"method": "r²SCAN", "program": "dft", "energy_above_hull_meV_per_atom": 0, "magnetic_order": "antiferromagnetic", "kind_of_order_is_decided_in_this_method": false}, "notes_on_the_results": {"notes": ["At Ru the quadrupole coupling comes out as 0.12 mm/s in size. That isn't given as a value, since a coarser mesh of k-points changes it by 0.05 mm/s.", "At Ru the calculation gives a contact hyperfine field of size 32.5 T.", "The remaining notes are on the crystal's structure and ground state.", "The magnetic order is undecided, since the lowest states are too close to rank with confidence.", "The ground state leaves out spin–orbit coupling, which is strong on Ru, and can change or remove the moments, and with them the order and any gap."]}, "run_times": {"this_property": ["r²SCAN single point with electric field gradients, 2 runs (56 atoms, spin-polarised): 62 s (64 k-points) and 1.7 min (128 k-points) on 16 vCPUs (AMD EPYC)."]}}